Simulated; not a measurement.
{"formula": "CsCoF3", "space_group": "C2/m", "property": "band gap and magnetic moments under pressure", "method": {"name": "r²SCAN+U (U = 2.3 eV on Co), from cells of slightly less and more volume with the shape and atoms relaxed, at 0 K", "program": "dft", "known_error": "In our tests of r²SCAN on nine mostly stiff crystals without moments, the gap's dE/d ln V was on average 1.0 eV from the measured one and its dE/dP 7 meV per GPa, though a soft crystal's error per GPa can be many times that, and those tests say nothing of a magnet's slopes."}, "notes": ["The remaining notes are on the crystal's structure and ground state.", "In our tests on five chlorides and bromides, the gap in r²SCAN with a U was up to 1.5 eV too narrow. We have tested no fluoride, whose gap may be several eV too narrow.", "r²SCAN+U can choose the wrong magnetic order, or give one to a crystal that really has none.", "With a U, an order of the d orbitals can distort a crystal far more than it really does."], "caution": "Some of these results are doubtful; see the notes after them.", "values": {"gap_slope_with_pressure_meV_per_GPa": 8.3, "gap_slope_with_log_volume_eV": -0.4, "least_direct_gap_slope_with_log_volume_eV": -0.38, "log_moment_slope_with_log_volume": 0.02, "hydrostatic_bulk_modulus_GPa": 47.7}, "structure": {"cell": {"a": 10.745, "b": 6.199, "c": 8.303, "beta": 115.33}, "sites": [["Cs", "2a", 0, 0, 0], ["Cs", "4i", 0.2129, 0, 0.64], ["Co", "2d", 0, 0.5, 0.5], ["Co", "4i", 0.3774, 0, 0.1335], ["F", "2b", 0, 0.5, 0], ["F", "4e", 0.25, 0.25, 0], ["F", "4i", 0.2964, 0, 0.3203], ["F", "8j", 0.0114, 0.2841, 0.3215]], "relaxed_in": "r²SCAN+U (U = 2.3 eV on Co)", "starting_structure": "a measured one from the Crystallography Open Database"}, "ground_state": {"method": "r²SCAN+U", "program": "dft", "energy_above_hull_meV_per_atom": 0, "band_gap_eV": 3.79, "magnetic_order": "antiferromagnetic"}, "notes_on_the_results": {"notes": ["With 2% less and more volume (steps of 0.02 in ln V), and the shape and atoms relaxed, in the same magnetic order, the pressure changes by +1.00 and −0.90 GPa, which is a bulk modulus of 47.7 GPa. Each 1% of volume changes a by 0.37%, b by 0.37% and c by 0.27%, and the angles too.", "The r²SCAN+U gap changes by +7 meV when squeezed and by −9 meV when stretched, so dE/d ln V is −0.40 eV and dE/dP is 8.3 meV per GPa.", "The gap stays direct, so the least direct gap has nearly the same slope.", "The integral of the spin density's size, which is 0.60 μB per atom, changes by −0.04% when squeezed and by +0.04% when stretched, so d ln m/d ln V is 0.02.", "A slope of under 1 eV in the volume is within the method's error, so even its sign is unsure.", "The remaining notes are on the crystal's structure and ground state.", "The crystal's structure is within 0.1 Å of space group R-3m.", "The crystal's relaxation began in space group R-3m with 15 atoms in the primitive cell, and didn't keep that symmetry."]}, "run_times": {"this_property": ["r²SCAN+U relaxation in a fixed cell, 7 runs (30 atoms, 72 k-points, spin-polarised): from 29 s (1 step) to 76 s (4 steps) on 16 vCPUs (AMD EPYC), summing to 6.3 min.", "r²SCAN+U single point with band energies, 3 runs (30 atoms, 72 k-points, spin-polarised): from 34 s (bands at 36 k-points) to 39 s (bands at 32 k-points) on 16 vCPUs (AMD EPYC), summing to 1.9 min.", "Together these used 2.2 vCPU-hours."]}}